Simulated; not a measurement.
{"formula": "HfAu", "space_group": "P4/nmm", "property": "relaxed structure and ground state", "method": {"name": "AM05", "program": "VASP 6.6.1", "in_general": "The crystal is relaxed with density functional theory in VASP, a plane-wave PAW code, using AM05, a GGA functional, with spin. DFT starts from a learned potential's guess (PET-MAD or PET-OMat) where that lies near the starting structure, and from the starting structure too where the guess goes far. A few collinear magnetic orders are tried wherever a moment survives, and the relaxation keeps the starting symmetry unless such an order lowers it. All this is at 0 K, for perfectly ordered crystals, without zero-point energy, spin–orbit coupling, a Hubbard U or long-range dispersion forces. VASP gives the energies, forces and stresses, and our own optimiser moves the atoms and the cell, with the stress corrected for the finite cutoff."}, "structure": {"origin_choice": 2, "cell": {"a": 3.457, "c": 6.273}, "sites": [["Hf", "2c", 0.25, 0.25, 0.148], ["Au", "2c", 0.25, 0.25, 0.627]], "relaxed_in": "AM05", "starting_structure": "a calculated one from the Materials Project", "before_relaxation": {"space_group": "P4/nmm", "origin_choice": 2, "cell": {"a": 3.484, "c": 6.321}, "sites": [["Hf", "2c", 0.25, 0.25, 0.1484], ["Au", "2c", 0.25, 0.25, 0.6286]]}}, "values": {"volume_Å3_per_atom": 18.74, "density_g_per_cm3": 16.63, "formation_energy_eV_per_atom": -0.566, "band_gap_eV": 0.0, "magnetic_order": "none"}, "notes_on_the_results": {"notes": ["Relaxed HfAu: space group P4/nmm, 4 atoms in the primitive cell, 18.74 Å³ per atom, 16.63 g/cm³", "Neighbours: Hf has 6 Au (4 at 2.82, 1 at 3.01 and 1 at 3.27 Å) and 8 Hf (4 at 3.07 and 4 at 3.46 Å). Au has 6 Hf (4 at 2.82, 1 at 3.01 and 1 at 3.27 Å) and 4 Au at 2.92 Å.", "Formation energy: −0.566 eV per atom, from hcp Hf (space group P6_3/mmc) and fcc Au (space group Fm-3m).", "Magnetism: no moments. No lower state came from starting with parallel spins.", "Band gap (AM05): none, so it is a metal. The density of states at the Fermi level, averaged over about 0.1 eV, is 0.50 per eV per atom."]}, "run_times": {"this_calculation": ["VASP, AM05 single point, 3 runs (4 atoms, light settings): from 21 s (294 k-points) to 30 s (294 k-points, spin-polarised) on 16 vCPUs (AMD EPYC), summing to 73 s.", "The learned potential PET-OMat, finite-difference Hessian to precondition DFT's relaxation, 2 runs (4 atoms): 8 s each on 4 vCPUs (Intel Xeon).", "VASP, AM05 relaxation, 2 runs (4 atoms): 74 s (294 k-points, 4 steps) and 2.2 min (1,440 k-points, 3 steps) on 16 vCPUs (AMD EPYC).", "VASP, AM05 single point with band energies (4 atoms, 576 k-points, bands at 160 k-points): 59 s on 16 vCPUs (AMD EPYC).", "Together these used 91 vCPU-minutes."]}}